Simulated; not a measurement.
{"formula": "Cu3NbSe4", "space_group": "P-43m", "property": "relaxed structure and ground state", "method": {"name": "BEEF-vdW", "program": "VASP 6.6.1", "in_general": "The crystal is relaxed with density functional theory in VASP, a plane-wave PAW code, using BEEF-vdW, a nonlocal van der Waals functional that was trained on molecules, solids and surfaces, with spin. DFT starts from a learned potential's guess (PET-MAD or PET-OMat) where that lies near the starting structure, and from the starting structure too where the guess goes far. A few collinear magnetic orders are tried wherever a moment survives, and the relaxation keeps the starting symmetry unless such an order lowers it. All this is at 0 K, for perfectly ordered crystals, without zero-point energy, spin–orbit coupling or a Hubbard U. VASP gives the energies, forces and stresses, and our own optimiser moves the atoms and the cell, with the stress corrected for the finite cutoff."}, "values": {"volume_Å3_per_atom": 24.04, "density_g_per_cm3": 5.18, "formation_energy_eV_per_atom": -0.511, "band_gap_eV": 1.39, "least_direct_gap_eV": 1.81, "magnetic_order": "none"}, "structure": {"cell": {"a": 5.772}, "sites": [["Cu", "3c", 0, 0.5, 0.5], ["Nb", "1b", 0.5, 0.5, 0.5], ["Se", "4e", 0.2527, 0.2527, 0.2527]], "relaxed_in": "BEEF-vdW", "starting_structure": "a calculated one from the Materials Project", "before_relaxation": {"space_group": "P-43m", "cell": {"a": 5.665}, "sites": [["Cu", "3c", 0, 0.5, 0.5], ["Nb", "1b", 0.5, 0.5, 0.5], ["Se", "4e", 0.2499, 0.2499, 0.2499]]}}, "notes_on_the_results": {"notes": ["Relaxed Cu₃NbSe₄: space group P-43m, 8 atoms in the primitive cell, 24.04 Å³ per atom, 5.18 g/cm³", "Neighbours: Cu has 4 Se at 2.49 Å and 2 Nb at 2.89 Å [CuSe₄ tetrahedron]. Nb has 4 Se at 2.47 Å and 6 Cu at 2.89 Å [NbSe₄ tetrahedron]. Se has 1 Nb at 2.47 Å and 3 Cu at 2.49 Å.", "Formation energy: −0.511 eV per atom, from fcc Cu (space group Fm-3m), bcc Nb (space group Im-3m) and trigonal Se (space group P3_121).", "Magnetism: no moments survive from a start with parallel spins.", "Band gap (BEEF-vdW): 1.39 eV, indirect, from R to X. The least direct gap is 1.81 eV, at X."]}, "run_times": {"this_calculation": ["VASP, BEEF-vdW single point, 2 runs (8 atoms): 33 s (5×5×5 k-mesh) and 39 s (32 k-points, spin-polarised, light settings) on 16 vCPUs (AMD EPYC).", "The learned potential PET-OMat, finite-difference Hessian to precondition DFT's relaxation (8 atoms): 10 s on 4 vCPUs (AMD EPYC).", "VASP, BEEF-vdW relaxation (8 atoms, 32 k-points, 3 steps): 84 s on 16 vCPUs (AMD EPYC).", "VASP, BEEF-vdW single point with band energies (8 atoms, 54 k-points, bands at 112 k-points): 96 s on 16 vCPUs (AMD EPYC).", "Together these used 68 vCPU-minutes."]}}